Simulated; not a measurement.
{"formula": "LiTlSnSe2", "space_group": "C2/m", "property": "electric field gradients and quadrupole couplings", "method": {"name": "r²SCAN+rVV10", "program": "dft", "known_error": "In our tests on 74 crystals, 83 quadrupole couplings of various elements lay typically 10% from the measured ones, and within 25% four times in five, though small ones can be far off."}, "notes": ["The gradients are for atoms at rest. Vzz is the tensor's principal value of largest size. A coupling is the size of eQVzz/h, for the isotope's tabulated quadrupole moment Q (Stone, IAEA, INDC(NDS)-0833, 2021). A site's number counts its element's sites in the structure's order.", "Spin–orbit coupling is left out, which can move the gradients at and beside Tl and Sn. In our tests it moved some heavy elements' by next to nothing, and Bi's in Bi₂Se₃ by over half.", "We haven't compared a gradient at Tl with measurement, so the known error doesn't cover it.", "The remaining notes are on the crystal's structure and ground state.", "Without spin–orbit coupling, a narrow gap in r²SCAN+rVV10 of a compound of Sb, Te, Hg or Tl can be too wide as well as too narrow."], "caution": "Some of these results are doubtful; see the notes after them.", "structure": {"cell": {"a": 16.46, "b": 4.142, "c": 10.002, "beta": 127.75}, "sites": [["Li", "4i", 0.0687, 0, 0.1825], ["Tl", "4i", 0.1972, 0, 0.6523], ["Sn", "4i", 0.4158, 0, 0.2146], ["Se", "4i", 0.1337, 0, 0.0025], ["Se", "4i", 0.3826, 0, 0.6411]], "relaxed_in": "r²SCAN+rVV10", "starting_structure": "a calculated one from the Alexandria database"}, "values": {"sites": {"Li": {"Vzz_1e21_V_per_m2": 0.052, "asymmetry": 0.93, "Vzz_axis": "at 84° to its shortest bond (to Se)", "isotope": "7Li", "quadrupole_coupling_size_MHz": 0.05, "highest_NQR_line_MHz": 0.028}, "Tl": {"Vzz_1e21_V_per_m2": -7.7, "asymmetry": 0.53}, "Sn": {"Vzz_1e21_V_per_m2": -12.5, "asymmetry": 0.13}, "Se1": {"Vzz_1e21_V_per_m2": -19.6, "asymmetry": 0.52}, "Se2": {"Vzz_1e21_V_per_m2": 17.7, "asymmetry": 0.24}}}, "ground_state": {"method": "r²SCAN+rVV10", "program": "dft", "energy_above_hull_meV_per_atom": 29, "magnetic_order": "none"}, "notes_on_the_results": {"notes": ["Where the asymmetry is near 1, Vzz's sign and axis say little."]}, "run_times": {"this_property": ["r²SCAN+rVV10 single point with electric field gradients (10 atoms, 135 k-points): 18 s on 4 vCPUs (AMD EPYC)."]}}